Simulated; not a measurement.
{"formula": "Nb2FeIr5", "space_group": "Amm2", "property": "electric field gradients and quadrupole couplings", "method": {"name": "r²SCAN", "program": "dft", "known_error": "These runs use the DFT code's usual PAW data, as the ground state did."}, "notes": ["The gradients are for atoms at rest. Vzz is the tensor's principal value of largest size. A coupling is the size of eQVzz/h, for the isotope's tabulated quadrupole moment Q (Stone, IAEA, INDC(NDS)-0833, 2021). A site's number counts its element's sites in the structure's order.", "Spin–orbit coupling is left out, which can move the gradients at and beside Ir. In our tests it moved some heavy elements' by next to nothing, and Bi's in Bi₂Se₃ by over half.", "The gradients are those of the magnetic state, whose order, uneven filling of the orbitals or slight distortion can give a site a gradient or an asymmetry that the structure's symmetry forbids. Where it makes a site's atoms differ, the largest is given. An NQR line leaves out the hyperfine field of that order, which would split it.", "The remaining notes are on the crystal's structure and ground state.", "r²SCAN puts the magnetic metals Cr, Fe and Co too low in energy beside many of their compounds, so one that has been made can seem unstable, most of all where that element is among its competing phases.", "r²SCAN can give a metal moments that are too large, or that the real one lacks, and can choose the wrong order."], "caution": "Some of these results are doubtful; see the notes after them.", "structure": {"cell": {"a": 4.446, "b": 5.534, "c": 9.526}, "sites": [["Nb", "2a", 0, 0, 0], ["Nb", "2b", 0.5, 0, 0.3284], ["Fe", "2a", 0, 0, 0.503], ["Ir", "2b", 0.5, 0, 0.8268], ["Ir", "4d", 0, 0.2443, 0.7492], ["Ir", "4e", 0.5, 0.2427, 0.5779]], "relaxed_in": "r²SCAN", "starting_structure": "a calculated one from the Open Quantum Materials Database"}, "values": {"sites": {"Nb1": {"Vzz_1e21_V_per_m2": -3.98, "asymmetry": 0.52, "isotope": "93Nb", "quadrupole_coupling_size_MHz": 30.8, "highest_NQR_line_MHz": 5.02}, "Nb2": {"Vzz_1e21_V_per_m2": 2.23, "asymmetry": 0.12, "isotope": "93Nb", "quadrupole_coupling_size_MHz": 17.3, "highest_NQR_line_MHz": 2.88}, "Fe": {"Vzz_1e21_V_per_m2": -5.8, "asymmetry": 0.48}, "Ir1": {"Vzz_1e21_V_per_m2": -10.6, "asymmetry": 0.75, "Vzz_axis": "along a", "isotope": "191Ir", "quadrupole_coupling_size_MHz": 210, "highest_NQR_line_MHz": 114}, "Ir2": {"Vzz_1e21_V_per_m2": 10.7, "asymmetry": 0.79, "Vzz_axis": "along c", "isotope": "191Ir", "quadrupole_coupling_size_MHz": 212, "highest_NQR_line_MHz": 116}, "Ir3": {"Vzz_1e21_V_per_m2": 8.4, "asymmetry": 0.69, "Vzz_axis": "towards a neighbouring Nb", "isotope": "191Ir", "quadrupole_coupling_size_MHz": 166, "highest_NQR_line_MHz": 89.2}}}, "ground_state": {"method": "r²SCAN", "program": "dft", "energy_above_hull_meV_per_atom": 38, "magnetic_order": "antiferromagnetic"}, "notes_on_the_results": {"notes": ["By Löwdin's projections in the DFT code, Ir1's d orbitals hold 7.86 electrons, and dxy + dx²−y² − (dxz + dyz)/2 − dz² is −0.01, with z along the axis of Vzz; Ir2's d orbitals hold 7.92 electrons, and dxy + dx²−y² − (dxz + dyz)/2 − dz² is −0.07, with z along the axis of Vzz; Ir3's d orbitals hold 7.93 electrons, and dxy + dx²−y² − (dxz + dyz)/2 − dz² is +0.01, with z along the axis of Vzz. These counts move charge from anions to cations, so they compare only between sites with like neighbours, and to about 0.03 electron. A positive imbalance makes Vzz more positive, but uneven p orbitals, which aren't counted, often outweigh it.", "The gradient at Ir1, Ir2 and Ir3 is less sure than the known error says.", "At Nb1, Nb2 and Fe, a coarser mesh of k-points may change the gradient by up to a quarter, or by 0.04 × 10²¹ V/m² where it is small."]}, "run_times": {"this_property": ["r²SCAN single point with electric field gradients (16 atoms, 800 k-points, spin-polarised): 2.6 min on 16 vCPUs (Intel Xeon).", "r²SCAN single point with electric field gradients on a coarser k-mesh as a check (16 atoms, 378 k-points, spin-polarised): 66 s on 16 vCPUs (Intel Xeon).", "r²SCAN single point (16 atoms, 378 k-points, spin-polarised): 2.3 min on 16 vCPUs (AMD EPYC).", "Together these used 96 vCPU-minutes."]}}